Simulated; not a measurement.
{"formula": "Nb3Br8", "space_group": "R-3m", "property": "the electronic and static permittivities, Born charges and optical vibrations at Γ", "method": {"name": "the dielectric response, starting from the crystal as relaxed in PBEsol", "program": "our DFT code", "as_run": ["Our DFT code calculated the response to a field and the vibrations at Γ by perturbation theory in PBEsol, for the relaxed crystal. The k-mesh may be coarse for the vibrations. It wasn't refined further, since a small error in their forces would change the static permittivity by under 4%."], "in_general": "Perturbation theory gives the electronic permittivity and, except in most magnets, the Born charges. Where it can't take the ground state's functional, another stands in. Harmonic vibrations give the ions' part. Against measurements, r²SCAN's electronic permittivity was typically 5% off (HSE06's 2%), at worst 31% high or 66% low, and the top frequency 3%. Across 120 crystals, r²SCAN's static permittivity was typically 4% off below 20, and 21% above. Our DFT code gives the electrons' response and force constants. A repeat uses VASP. Our own scripts take slopes where runs give only forces or Berry phases, impose symmetry and sum rules, find the modes, and apply Gonze and Lee's formulas.", "caveats": ["In our tests r²SCAN's ε∞ was 7% above measurement in GaAs, but 29% in Cu₂O, whose band edge has d states."]}, "caution": "Some of these results are doubtful; see the notes after them.", "structure": {"cell": {"a": 7.027, "c": 39.566}, "sites": [["Nb", "18h", 0.1355, 0.8645, 0.4164], ["Br", "6c", 0, 0, 0.2153], ["Br", "6c", 0, 0, 0.3671], ["Br", "18h", 0.1639, 0.8361, 0.953], ["Br", "18h", 0.1658, 0.8342, 0.5396]], "relaxed_in": "PBEsol", "starting_structure": "a measured one from the Crystallography Open Database"}, "values": {"electronic_permittivity": null, "static_permittivity": null, "refractive_index": null, "birefringence": null, "lowest_optical_vibration_at_Γ_in_cm⁻¹": null, "highest_vibration_at_Γ_without_the_longitudinal_shift_in_cm⁻¹": null, "highest_vibration_at_Γ_with_the_longitudinal_shift_in_cm⁻¹": null}, "notes_on_the_results": {"notes": ["Our DFT code calculated the response to a field and the vibrations at Γ by perturbation theory in PBEsol, for the relaxed crystal. The k-mesh may be coarse for the vibrations. It wasn't refined further, since a small error in their forces would change the static permittivity by under 4%.", "This tool's values are printed only as calculated, and are too unsure to count as results. In PBEsol the gap is only 0.07 eV, which is under the limit that we set for relying on the response to a field.", "Electronic permittivity ε∞, with the ions held: 8.56 in the plane of a and b and 22.98 along c, with a mean of 13.37. Well below the gap and above the vibrations, the mean gives a refractive index of 3.657, and the birefringence is 1.868, with the higher index for a field along c. In PBEsol, whose gaps are usually too narrow, the least direct gap is only 0.07 eV, so the index and the figures that follow from it may be too large. In our tests r²SCAN's ε∞ was 7% above measurement in GaAs, but 29% in Cu₂O, whose band edge has d states.", "Born charges in e, as means over directions: Nb +1.84 (principal values −0.18, +1.64 and +4.05), Br1 −0.77 (principal values −1.14, −1.14 and −0.02), Br2 −0.03, Br3 −1.29 (principal values −2.43, −1.09 and −0.36), Br4 −0.28 (principal values −0.65, −0.60 and +0.42).", "Static permittivity, with the ions free and the cell held: 10.4 in the plane of a and b and 23.9 along c, with a mean of 14.9. Of the 1.53 that the ions add to the mean, 0.79 comes from the vibration at 207 cm⁻¹ (kinetic energy 65% Nb and 35% Br) and 0.16 from that at 180 cm⁻¹ (96% Br). The polar vibrations' mean frequency, weighted by what each adds and taken over inverse squares, is 155 cm⁻¹.", "Optical vibrations at Γ, without the longitudinal shift, run from 15 to 310 cm⁻¹, and number 63. The lowest one's kinetic energy is 68% Br and 32% Nb, and the highest one's 61% Nb and 39% Br. With the field that a long polar wave brings, the polar vibrations reach 304 cm⁻¹ at most, so the highest frequency is still the 310 of one that isn't polar.", "The lowest frequency is too near zero to tell whether the crystal would distort, since for such a vibration a real one under 20 cm⁻¹ can't be told from an imaginary one."], "on_the_method": {"caveats": ["This tool's values are printed only as calculated, and are too unsure to count as results.", "In PBEsol, whose gaps are usually too narrow, the least direct gap is only 0.07 eV, so the index and the figures that follow from it may be too large.", "The lowest frequency is too near zero to tell whether the crystal would distort, since for such a vibration a real one under 20 cm⁻¹ can't be told from an imaginary one."]}}, "run_times": {"this_calculation": ["Our DFT code, PBEsol DFPT Γ-point phonons, permittivity and Born charges with their ground state (22 atoms, 81 k-points, 100-point k-mesh for the density and further k-points of its own for the field's response): 15 min on 16 vCPUs (AMD EPYC)."]}}